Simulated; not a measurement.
{"formula": "Ti0.75Fe0.25B", "space_group": "Pnma", "property": "random alloy", "of": {"alloy": "Ti1-xFexB", "x": 0.25}, "method": {"name": "r²SCAN on a special quasirandom cell of 64 atoms, at 0 K and without the entropy of mixing", "program": "The DFT code, and icet 4.0 for the arrangement", "known_error": "We have no test on such alloys, and in our tests on eight alloys of two metals, the mixing energy missed the measured or fitted one by 17 meV per atom on average, and by 48 in Cu–Au."}, "notes": ["The cell's spins were started in the antiferromagnetic order that was found for FeB. No other start was tried, so a lower state may exist, and a real alloy's spins may be disordered. The mixing energy is taken from each end member's own lowest state, which for TiB has no moments.", "In our tests on metals, r²SCAN made strong magnets' moments 14% too large on average, and gave moments to many that have no magnetic order, which can also shift a mixing energy.", "The formation energy is relative to ω-Ti (lower in r²SCAN than its usual form), ferromagnetic bcc Fe and α-rhombohedral B.", "Our list of phases has no other structure of this formula, so none was compared.", "r²SCAN puts the magnetic metals Cr, Fe and Co too low in energy beside many of their compounds, so one that has been made can seem unstable, most of all where that element is among its competing phases. In our tests, the formation energies of CoSb, Co₂P, Zr₂Co, HfCo₂, FeGe, FeSi and Cr₃Si lay about 0.1 to 0.2 eV per atom above measured ones, but those of Pt's alloys with Cr or Fe (CrPt₃, FePt, FePt₃ and Fe₃Pt) lay about as far below."], "values": {"mixing_energy_meV_per_atom": 20.9, "interaction_parameter_eV_per_shared_site": 0.223, "formation_energy_eV_per_atom": -0.71, "net_spin_moment_μB_per_atom": null, "mean_sizes_of_spin_moments_in_atomic_spheres_μB": {"Ti": 0.07, "Fe": 2.24}, "density_g_per_cm3": 5.05, "volume_Å3_per_atom": 9.98, "volume_above_vegards_law_percent": 0.4}, "structure": {"cell": {"a": 5.931, "b": 3.01, "c": 4.472}, "sites": [[{"Ti": 0.75, "Fe": 0.25}, "4c", 0.1767, 0.25, 0.1229], ["B", "4c", 0.0297, 0.25, 0.5989]], "relaxed_in": "r²SCAN", "starting_structure": "one between the relaxed TiB and FeB, both begun in the structure of TiB, which is a measured one from the Crystallography Open Database"}, "ground_state": {"method": "r²SCAN", "program": "dft", "energy_above_hull_meV_per_atom": 183}, "notes_on_the_results": {"notes": ["Among measured and predicted phases the hull is of TiB2 (P6/mmm) and TiFe (Pm-3m), and lies 162 meV per atom below the end members in this structure, from which the mixing energy is taken.", "The mixing energy takes the end members on the cell's own k-points, and would be 20.9 meV per atom with them on their usual meshes. In our tests on small cells of metals, the k-points left errors of up to 4 meV per atom in the mixing energy.", "The cell's net moment of 0.11 μB per atom doesn't count as a value, since it depends on how this one arrangement shares the atoms between the two directions of spin.", "The structure is the supercell's average, in TiB's symmetry, and the atoms lie up to 0.11 Å from its sites. A learned potential took the relaxation's first steps, and DFT finished it."]}, "run_times": {"this_property": ["r²SCAN single point, 28 runs (8 atoms): from 4 s (360 k-points, light settings) to 17 s (540 k-points, spin-polarised, light settings) on 4 vCPUs (AMD EPYC), summing to 5.5 min.", "r²SCAN single point, 19 runs: from 7 s (16 atoms, 288 k-points, spin-polarised, light settings) to 8.0 min (64 atoms, 160 k-points, spin-polarised) on 16 vCPUs (AMD EPYC), summing to 12 min.", "r²SCAN relaxation, 8 runs: from 5 s (8 atoms, 432 k-points, 7 steps) to 8.0 min (64 atoms, 75 k-points, spin-polarised, 5 steps) on 16 vCPUs (AMD EPYC), summing to 9.7 min.", "r²SCAN relaxation, 2 runs (8 atoms, spin-polarised): 13 s (210 k-points, 4 steps) and 22 s (240 k-points, 7 steps) on 4 vCPUs (AMD EPYC).", "r²SCAN single point with band energies, 2 runs: 9 s (8 atoms, 500 k-points, bands at 420 k-points) and 36 s (16 atoms, 648 k-points, bands at 449 k-points, spin-polarised) on 16 vCPUs (AMD EPYC).", "The learned potential PET-OMat, first guess at the structure, which DFT may not use (8 atoms): 7 s on 4 vCPUs (AMD EPYC).", "The learned potential PET-OMat, relaxations of the shaken end members, with the choice of their supercell (64 atoms): 20 s on 4 vCPUs (Intel Xeon).", "icet and the learned potential PET-OMat, search for a special quasirandom structure, and its relaxation to start DFT from (64 atoms): 30 s on 4 vCPUs (Intel Xeon).", "Together these used 6.5 vCPU-hours.", "Its runs, timed or not, include those on its pure end members."]}}